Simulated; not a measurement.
{"formula": "TlCe2CuS4", "space_group": "Cmcm", "property": "Bader charges", "method": {"name": "r²SCAN, with Bader's analysis of the density", "program": "our DFT code", "known_error": "In our tests on over 100 crystals, our DFT code's and VASP's mean charges of an element differed by 0.01 e in the median, and by about 0.3 e at most, in perchlorates, where our DFT code's match a calculation with all the electrons."}, "notes": ["Sites are numbered by element in the order of the structure's list, and are given only where an element's atoms differ by 0.05 e or more.", "A Bader charge is not an oxidation state: in a salt it's usually smaller, and in an alloy it also counts how the atoms share the space.", "Our own script averages the atoms' charges, and gives any maximum of the density on a bond between two like atoms of a non-metal or metalloid to those atoms.", "The values leave out spin–orbit coupling.", "The remaining notes are on the crystal's structure and ground state.", "r²SCAN leaves the 4f electron of trivalent Ce at the Fermi level, which can make an insulator a metal. A partly filled 4f shell has several states in r²SCAN, and a calculation can end in one that is up to 0.1 eV per atom above the lowest.", "Beside the open 4f shell of trivalent Ce, Eu or Yb, the gap in r²SCAN usually opens at the 4f levels, and was 4 to 8 times too narrow in our tests on five oxides.", "r²SCAN can choose the wrong magnetic order, or give one to a crystal that really has none."], "caution": "The crystal's structure or ground state is in some doubt; see the notes after the results.", "structure": {"cell": {"a": 4.108, "b": 14.073, "c": 14.039}, "sites": [["Tl", "4c", 0, 0.1039, 0.25], ["Ce", "8f", 0, 0.3657, 0.0607], ["Cu", "4c", 0, 0.8342, 0.25], ["S", "4a", 0, 0, 0], ["S", "4c", 0, 0.4245, 0.25], ["S", "8f", 0, 0.2612, 0.615]], "relaxed_in": "r²SCAN", "starting_structure": "a calculated one from the Alexandria database"}, "values": {"mean_charges_e": {"Tl": 0.67, "Ce": 1.85, "Cu": 0.47, "S": -1.21}, "charges_of_unlike_sites_e": {"S1": -1.31, "S2": -1.13, "S3": -1.2}, "mean_basin_volumes_Å3": {"Tl": 30.8, "Ce": 20.4, "Cu": 13.9, "S": 29.4}}, "ground_state": {"method": "r²SCAN", "program": "our DFT code", "energy_above_hull_meV_per_atom": 1, "magnetic_order": "antiferromagnetic", "kind_of_order_is_decided_in_this_method": false}, "notes_on_the_results": {"notes": ["The remaining notes are on the crystal's structure and ground state.", "The magnetic order is undecided, since the lowest states are too close to rank with confidence.", "The gap depends on the order: in r²SCAN and on the same k-points, another state, with a net moment of 2.0 μB per formula unit, has a gap that is 0.13 eV narrower.", "The ground state's band edges weren't searched for again with spin–orbit coupling, so its gap with that may be too wide."]}, "run_times": {"this_property": ["Our DFT code, r²SCAN single point with Bader charges (32 atoms, 48 k-points, spin-polarised): 7.5 min on 16 vCPUs (Intel Xeon)."]}}